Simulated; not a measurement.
{"formula": "Eu5Si3H", "space_group": "I422", "property": "phonon spectrum", "method": {"name": "harmonic phonons by finite displacements in r²SCAN", "program": "Our DFT code for the forces and phonopy 4.13 for the interpolation, with our own scripts for the force constants and sums", "known_error": "In our tests of r²SCAN, 11 of 136 crystals with a measured structure had an imaginary mode, and in 7 crystals whose lowest mode was at 20i to 73i cm⁻¹, VASP's lay within 9 cm⁻¹ of it."}, "notes": ["The force constants are from frozen waves at 4 distinct wavevectors, on a superlattice that is at least 15 Å across.", "The k-mesh stands for a supercell 43 Å across, and not the 48 or more that we aim at in a metal, to keep within our limits on one calculation's memory and time. The softest waves were calculated again with more k-points.", "The electrons are smeared by 0.15 eV, which weakens any anomaly that comes from the Fermi surface.", "The zone's boundary is listed only where a wave doubles the cell.", "r²SCAN can invent an imaginary mode in a magnetic metal: in our test it gave a stable ferromagnet (hcp Co) a large one, in two programs.", "The k-points can move a metal's low modes far: in our tests a denser mesh raised one by half in one metal, and made a large imaginary one real in another.", "The dispersion's lines are in the reciprocal axes of the conventional cell, and run from Γ up to the wave that doubles the primitive cell. A point with * is interpolated, which is least sure for the lowest branches, and can make a real mode imaginary.", "A negative frequency is an imaginary one.", "Wavevectors q are in the reciprocal axes of the conventional cell.", "The remaining notes are on the crystal's structure and ground state.", "r²SCAN can make the volume of a compound of divalent Eu 5% too small.", "r²SCAN puts europium's filled 4f states too high, which often closes a gap.", "r²SCAN can choose the wrong magnetic order in a metal."], "caution": "Some of these results are doubtful; see the notes after them.", "structure": {"cell": {"a": 7.859, "c": 14.661}, "sites": [["Eu", "4e", 0, 0, 0.2431], ["Eu", "16k", 0.1704, 0.3271, 0.3992], ["Si", "2a", 0, 0, 0], ["Si", "2b", 0, 0, 0.5], ["Si", "8j", 0.1088, 0.6088, 0.25], ["H", "4c", 0, 0.5, 0]], "relaxed_in": "r²SCAN", "starting_structure": "a calculated one from the Materials Project"}, "values": {"has_imaginary_modes": null, "highest_frequency_cm-1": 873, "optical_frequencies_at_gamma_cm-1": [30, 45, 61, 61, 63, 63, 67, 69, 70, 70, 71, 75, 76, 76, 76, 79, 85, 85, 92, 101, 101, 101, 104, 104, 106, 108, 110, 153, 163, 176, 176, 189, 189, 195, 195, 195, 203, 207, 212, 212, 213, 213, 220, 354, 359, 785, 785, 794, 794, 860, 869], "frequencies_at_zone_boundary_cm-1": {"q = (0, 0, 1)": [-5, 43, 43, 43, 52, 52, 54, 54, 69, 69, 70, 72, 78, 78, 79, 79, 79, 82, 85, 86, 86, 88, 92, 93, 95, 95, 99, 99, 100, 108, 147, 171, 176, 176, 189, 189, 195, 196, 196, 205, 207, 207, 211, 215, 215, 219, 356, 357, 785, 785, 794, 794, 867, 873], "q = (1/2, 0, 1/2)": [25, 29, 47, 47, 51, 52, 63, 64, 67, 68, 69, 70, 72, 73, 75, 76, 81, 82, 85, 85, 88, 89, 91, 92, 96, 97, 102, 103, 108, 108, 154, 161, 181, 181, 190, 191, 194, 196, 201, 202, 207, 207, 210, 211, 217, 217, 354, 354, 786, 794, 794, 803, 868, 868], "q = (1/2, 1/2, 0)": [28, 28, 54, 58, 60, 60, 60, 61, 62, 64, 64, 68, 69, 72, 76, 78, 85, 86, 87, 88, 88, 91, 91, 92, 94, 94, 96, 104, 108, 108, 153, 161, 180, 180, 188, 190, 192, 198, 203, 204, 204, 207, 207, 212, 220, 221, 352, 353, 790, 797, 798, 806, 865, 872]}, "dispersion_cm-1": {"(ζ, 0, 0)": {"ζ = 0": [0, 0, 0, 30, 45, 61, 61, 63, 63, 67, 69, 70, 70, 71, 75, 76, 76, 76, 79, 85, 85, 92, 101, 101, 101, 104, 104, 106, 108, 110, 153, 163, 176, 176, 189, 189, 195, 195, 195, 203, 207, 212, 212, 213, 213, 220, 354, 359, 785, 785, 794, 794, 860, 870], "ζ = 1/2*": [26, 27, 41, 52, 54, 55, 62, 64, 67, 68, 69, 69, 70, 70, 74, 75, 78, 83, 87, 88, 89, 90, 91, 95, 96, 98, 100, 102, 104, 110, 154, 161, 181, 181, 190, 191, 196, 197, 198, 203, 207, 207, 208, 214, 216, 217, 354, 355, 786, 794, 794, 803, 864, 872], "ζ = 1": [-5, 43, 43, 43, 52, 52, 54, 54, 69, 69, 70, 72, 78, 78, 79, 79, 79, 82, 85, 86, 86, 88, 92, 93, 95, 95, 99, 99, 100, 108, 147, 171, 176, 176, 189, 189, 195, 196, 196, 205, 207, 207, 211, 215, 215, 219, 356, 357, 785, 785, 794, 794, 867, 873]}, "(ζ, ζ, 0)": {"ζ = 0": [0, 0, 0, 30, 45, 61, 61, 63, 63, 67, 69, 70, 70, 71, 75, 76, 76, 76, 79, 85, 85, 92, 101, 101, 101, 104, 104, 106, 108, 110, 153, 163, 176, 176, 189, 189, 195, 195, 195, 203, 207, 212, 212, 213, 213, 220, 354, 359, 785, 785, 794, 794, 860, 870], "ζ = 1/4*": [28, 30, 34, 45, 51, 58, 62, 64, 66, 66, 67, 68, 69, 71, 72, 72, 77, 83, 84, 86, 88, 92, 96, 98, 99, 100, 103, 105, 106, 111, 154, 161, 178, 181, 188, 191, 192, 198, 200, 202, 204, 210, 211, 213, 215, 219, 353, 356, 788, 791, 796, 800, 863, 871], "ζ = 1/2": [28, 28, 54, 58, 60, 60, 60, 61, 62, 64, 64, 68, 69, 72, 76, 78, 85, 86, 87, 88, 88, 91, 91, 92, 94, 94, 96, 104, 108, 108, 153, 161, 180, 180, 188, 190, 192, 198, 203, 204, 204, 207, 207, 212, 220, 221, 352, 353, 790, 797, 798, 806, 865, 872]}, "(0, 0, ζ)": {"ζ = 0": [0, 0, 0, 30, 45, 61, 61, 63, 63, 67, 69, 70, 70, 71, 75, 76, 76, 76, 79, 85, 85, 92, 101, 101, 101, 104, 104, 106, 108, 110, 153, 163, 176, 176, 189, 189, 195, 195, 195, 203, 207, 212, 212, 213, 213, 220, 354, 359, 785, 785, 794, 794, 860, 870], "ζ = 1/2*": [20, 26, 26, 31, 54, 55, 56, 63, 64, 68, 70, 70, 70, 72, 74, 75, 79, 80, 85, 85, 85, 91, 98, 98, 98, 102, 102, 102, 105, 107, 150, 167, 176, 176, 189, 189, 195, 195, 195, 206, 207, 208, 209, 214, 215, 219, 355, 358, 785, 785, 794, 794, 867, 868], "ζ = 1": [-5, 43, 43, 43, 52, 52, 54, 54, 69, 69, 70, 72, 78, 78, 79, 79, 79, 82, 85, 86, 86, 88, 92, 93, 95, 95, 99, 99, 100, 108, 147, 171, 176, 176, 189, 189, 195, 196, 196, 205, 207, 207, 211, 215, 215, 219, 356, 357, 785, 785, 794, 794, 867, 873]}}, "density_of_states": {"bin_width_cm-1": 50, "percent_of_modes": [7, 42, 7, 15, 14, 0, 0, 4, 0, 0, 0, 0, 0, 0, 0, 6, 1, 4], "percent_imaginary": "<0.1"}, "mean_frequency_cm-1": null, "zero_point_energy_meV_per_atom": null, "vibrational_entropy_J_per_K_mol_atoms": null, "isochoric_heat_capacity_J_per_K_mol_atoms": null}, "ground_state": {"method": "r²SCAN", "program": "our DFT code", "energy_above_hull_meV_per_atom": 1, "magnetic_order": "antiferromagnetic", "kind_of_order_is_decided_in_this_method": false}, "notes_on_the_results": {"notes": ["It isn't settled whether any mode is imaginary. The lowest calculated mode is 5i cm⁻¹ at the zone-boundary point q = (0, 0, 1). That mode's stiffness is within the calculation's noise of zero. It has 97% of its kinetic energy on Eu. Eu moves furthest.", "The sums over the modes don't count as values, since they need every mode to be real, which is in doubt. With every imaginary mode taken as a real one of the same size, the sums over the zone give a mean frequency of 203 cm⁻¹, a zero-point energy of 37.8 meV per atom, and at 298 K an entropy of 37.8 and a heat capacity of 22.2 J/(K·mol of atoms). The lowest gap in the spectrum runs from 111 to 147 cm⁻¹.", "The forces are those of its calculated antiferromagnetic order at 0 K.", "The remaining notes are on the crystal's structure and ground state.", "The crystal's relaxation began in space group I4/mcm with 18 atoms in the primitive cell, and didn't keep that symmetry.", "The magnetic order is undecided, since the lowest states are too close to rank with confidence."]}, "run_times": {"this_property": ["Our DFT code, r²SCAN single point, 70 runs (spin-polarised): from 37 s (36 atoms, 64 k-points) to 14 min (72 atoms, 32 k-points) on 16 vCPUs, summing to 7.4 h.", "Our DFT code, r²SCAN single point, 8 runs (36 atoms, 256 k-points, spin-polarised): 10 to 15 min each on 32 vCPUs (Intel Xeon), summing to 99 min.", "phonopy, phonon spectrum and thermal properties from given force constants (18 atoms): 2 s on 4 vCPUs (AMD EPYC).", "phonopy, phonon density of states from given force constants (18 atoms): 2 s on 4 vCPUs (AMD EPYC).", "phonopy, phonon dispersion from given force constants (18 atoms): 2 s on 4 vCPUs (AMD EPYC).", "Together these used 172 vCPU-hours."]}}